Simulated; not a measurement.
{"formula": "Sr2BN2F", "space_group": "Pnma", "property": "point defect", "of": {"defect": "Be on B's site"}, "method": {"name": "HSE06 supercell at one k-point, with the atoms held where r²SCAN left them after a search in PBEsol, and corrected for its size", "program": "VASP 6.6.1, with our DFT code for the band gap and the permittivities, and pydefect 0.10.1 for the correction", "known_error": "Only two deep acceptors' levels were checked, which were 0.06 and 0.13 eV deeper than measured."}, "notes": ["Charges from +1 to −1 were calculated, in a supercell of 72 atoms whose images lie 9.9 Å apart. There, at one mean-value k-point, away from Γ, VASP relaxed nine defect structures with PBEsol, and then, with r²SCAN, the best at each charge that the defect held. A relaxation stops, often at its first step in the second functional, once it is predicted to gain under 4 meV more in the first or 8 meV in the second, and that gain is counted. One that runs out of steps may have up to 50 meV left. The size correction (after Kumagai and Oba) uses a static permittivity of 9.4 to 10.4 by axis.", "Only the nearest neighbours are listed, so longer bonds may be left out.", "The remaining notes are on the crystal's structure and ground state.", "The gap in r²SCAN is typically 20 to 30% too narrow, by our tests."], "caution": "Some of these results are doubtful; see the notes after them.", "values": {"host_band_gap_eV": 3.74, "stable_charges": [0, -1], "transition_levels": [{"charges": "0/-1", "above_valence_band_eV": 0.95, "below_conduction_band_eV": 2.79}]}, "structure": {"cell": {"a": 9.865, "b": 3.908, "c": 10.197}, "sites": [["Sr", "4c", 0.0262, 0.25, 0.1616], ["Sr", "4c", 0.1767, 0.25, 0.5201], ["B", "4c", 0.2289, 0.25, 0.8276], ["N", "4c", 0.1472, 0.25, 0.9337], ["N", "4c", 0.3173, 0.25, 0.7293], ["F", "4c", 0.4538, 0.25, 0.1005]], "relaxed_in": "r²SCAN", "starting_structure": "a measured one from the Crystallography Open Database"}, "ground_state": {"method": "r²SCAN", "program": "our DFT code", "energy_above_hull_meV_per_atom": 0, "magnetic_order": "none"}, "notes_on_the_results": {"notes": ["VASP then ran HSE06 on two of the defect's structures and on the perfect cell, with the atoms held. Those are the states that were stable in r²SCAN or might become so, and the hybrid hasn't tested any other charge. The valence-band top is the perfect cell's highest level, moved by r²SCAN's step from its k-point to the true top, and the gap of 3.7 eV is HSE06's by our DFT code.", "As the Fermi level rises through the gap, the defect's charge goes from 0 to −1. (0/−1) lies 0.95 eV above the valence-band top and 2.79 eV below the conduction-band bottom. No positive state was found to be stable in the gap.", "Counting from the valence-band top, the study from r²SCAN's energies, in the same gap, has (0/−1) at 1.03 eV.", "At a charge of −1, it has 2 N at 1.48 to 1.52 Å, where B had 2 N at 1.34 Å. At a charge of 0, with one unpaired electron and 61% of the atoms' spin on one N, it has 2 N at 1.49 Å, where B had 2 N at 1.34 Å.", "HSE06 often makes so wide a gap too narrow, by a few tenths of an eV or, in the widest, by over 2 eV, so levels may lie further from one edge or both than is given, and one just inside the true gap may be missed."]}, "run_times": {"this_property": ["Our DFT code, r²SCAN single point (24 atoms, 24 k-points): 14 s on 4 vCPUs (AMD EPYC).", "Our DFT code, HSE06 single point (24 atoms, 12 k-points): 58 s on 16 vCPUs (AMD EPYC).", "Our DFT code, r²SCAN single point with band energies (24 atoms, 48 k-points, bands at 4 k-points): 24 s on 4 vCPUs (AMD EPYC).", "Our DFT code, r²SCAN DFPT Γ-point phonons, permittivity and Born charges with their ground state (24 atoms, 24 k-points, further k-points of its own for the field's response): 51 s on 16 vCPUs (AMD EPYC).", "pydefect, finite-size charge corrections, 10 runs: 2 to 3 s each on 4 vCPUs (AMD EPYC), summing to 25 s.", "Its runs, timed or not, include those on the perfect crystal, and the semilocal search for the defect's structures."]}}